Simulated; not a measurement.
{"formula": "Ag3Bi3InS8", "space_group": "R-3m", "property": "relaxed structure and formation energy", "method": {"name": "r²SCAN", "program": "dft", "known_error": "On compounds other than oxides and halides in our tests, it missed measured formation enthalpies by 0.06 eV per atom and volumes by 1.6% on average. Its competing phases and elements may have used any of our builds. Put on one zero, their energies agreed within 0.13 meV per atom in nine of ten, but about one magnetic run in fifty ended in another state."}, "notes": ["A learned potential took the relaxation's first steps, and DFT finished it. No distortion of lower symmetry was looked for, except any that an order of spins or orbitals brings, so the crystal may be unstable against one.", "The values with spin–orbit coupling rest on a further run, with no atom moved. All the others leave it out. In our tests on four compounds of Pb, formation energies lay 0.12 eV per atom below measured enthalpies on average without the coupling, and 0.03 below with it.", "The hull is built from a list of measured and predicted phases of these elements, in the same method. Most of those were relaxed by a learned potential and then loosely by DFT, which in a few left the potential's cell as it was.", "In our tests the cohesive energies of 22 transition metals missed by 0.4 eV per atom on average, and a compound carries its elements' errors in proportion.", "Without spin–orbit coupling, which lowers free atoms of Tl, Pb, Bi and Po, the cohesive energy is too high.", "The states at the Fermi level are averaged over about 0.1 eV.", "A label such as S1 counts that element's sites, in the structure's order.", "Our list of phases has no other structure of this formula, so none was compared."], "structure": {"cell": {"a": 7.896, "c": 18.903}, "sites": [["Ag", "9d", 0.5, 0, 0.5], ["Bi", "9e", 0.5, 0, 0], ["In", "3a", 0, 0, 0], ["S", "6c", 0, 0, 0.2468], ["S", "18h", 0.1571, 0.8429, 0.0824]], "relaxed_in": "r²SCAN", "before_relaxation": {"source": "a calculated one from the Alexandria database", "space_group": "R-3m", "cell": {"a": 7.931, "c": 19.072}, "sites": [["Ag", "9d", 0.5, 0, 0.5], ["Bi", "9e", 0.5, 0, 0], ["In", "3a", 0, 0, 0], ["S", "6c", 0, 0, 0.2465], ["S", "18h", 0.157, 0.843, 0.0824]]}}, "values": {"formation_energy_eV_per_atom": -0.365, "energy_above_hull_meV_per_atom": 33, "cohesive_energy_eV_per_atom": 3.13, "band_gap_eV": 0.0, "states_at_fermi_level_per_eV_per_atom": 0.28, "unenhanced_sommerfeld_coefficient_mJ_per_K2_per_mol_of_atoms": 0.66, "density_g_per_cm3": 6.45, "volume_Å3_per_atom": 22.68, "magnetic_order": "none", "formation_energy_with_spin_orbit_eV_per_atom": -0.303, "band_gap_with_spin_orbit_eV": 0.0, "states_at_fermi_level_with_spin_orbit_per_eV_per_atom": 0.27, "dimensions_of_bonding": 3, "is_polar": false, "nearest_neighbours_Å": {"In–S": 2.65, "Ag–S": 2.73, "Bi–S": 2.81}, "neighbours": {"Ag": "6 S (4 at 2.73 and 2 at 2.74 Å) [AgS₆ octahedron, angles 86 to 94°]", "Bi": "6 S (2 at 2.81 and 4 at 2.82 Å) [BiS₆ octahedron, angles 84 to 96°]", "In": "6 S at 2.65 Å [InS₆ octahedron]", "S1": "3 Ag at 2.74 Å and 3 Bi at 2.81 Å", "S2": "1 In at 2.65 Å, 2 Ag at 2.73 Å and 2 Bi at 2.82 Å"}, "shortest_distances_of_other_pairs_Å": {"Ag–Bi": 3.89, "Ag–In": 3.89, "Ag–Ag": 3.95, "Bi–Bi": 3.95, "Bi–In": 3.95}, "lowest_mixture_of_other_formulas": [{"formula": "AgBi3S5", "space_group": "C2/m", "share_of_atoms": 0.4, "formation_energy_eV_per_atom": -0.383, "structure_is_from": "the Materials Project"}, {"formula": "AgBiS2", "space_group": "P3_121", "share_of_atoms": 0.267, "formation_energy_eV_per_atom": -0.32, "structure_is_from": "our own calculations"}, {"formula": "AgInS2", "space_group": "I-42d", "share_of_atoms": 0.267, "formation_energy_eV_per_atom": -0.576, "structure_is_from": "the Materials Project"}, {"formula": "AgS2", "space_group": "Pa-3", "share_of_atoms": 0.067, "formation_energy_eV_per_atom": -0.08, "structure_is_by_analogy": true}], "energy_above_that_mixture_meV_per_atom": 33}, "notes_on_the_results": {"notes": ["Through its 6 S, Ag shares edges with 4 Ag, 4 Bi and 2 In, and corners with 6 Bi. Through its 6 S, Bi shares edges with 4 Ag, 4 Bi and 2 In, and corners with 6 Ag. Through its 6 S, In shares edges with 6 Ag and 6 Bi.", "The formation energy is relative to fcc Ag, rhombohedral Bi, tetragonal In and orthorhombic S₈.", "No lower state came from starting with parallel spins.", "Its Fermi level lies about 0.4 eV below a gap of about 0.9 eV, with 1 hole between them for every 15 atoms."]}, "run_times": {"relaxation_and_ground_state": ["The learned potential PET-MAD, first guess at the structure, which DFT may not use (15 atoms): 15 s on 4 vCPUs (AMD EPYC).", "r²SCAN single point, 4 runs (15 atoms): from 12 s (98 k-points, light settings) to 22 s (98 k-points, spin-polarised, light settings) on 4 vCPUs (AMD EPYC), summing to 65 s.", "r²SCAN single point (15 atoms, 7×7×7 k-mesh): 9 s on 16 vCPUs (Intel Xeon).", "r²SCAN relaxation (15 atoms, 5×5×5 k-mesh, 5 steps): 11 s on 16 vCPUs (AMD EPYC).", "r²SCAN single point with band energies (15 atoms, 5×5×5 k-mesh, bands at 91 k-points): 13 s on 16 vCPUs (AMD EPYC).", "r²SCAN single point with density of states (15 atoms, 4×4×4 k-mesh, 8×8×8 k-mesh for the density of states): 9 s on 16 vCPUs (AMD EPYC).", "r²SCAN+SOC single point with density of states (15 atoms, 4×4×4 k-mesh, 8×8×8 k-mesh for the density of states): 30 s on 16 vCPUs (AMD EPYC).", "Together these used 25 vCPU-minutes."]}}